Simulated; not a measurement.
{"formula": "ScAu3Al7", "space_group": "R-3c", "property": "electric field gradients and quadrupole couplings", "method": {"name": "r²SCAN", "program": "dft", "known_error": "These runs use's own PAW data, which differ from the ground state's."}, "notes": ["The gradients are for atoms at rest. Vzz is the tensor's principal value of largest size. A coupling is the size of eQVzz/h, for the isotope's tabulated quadrupole moment Q (Stone, IAEA, INDC(NDS)-0833, 2021). A site's number counts its element's sites in the structure's order.", "Spin–orbit coupling is left out, which can move the gradients at and beside Au. In our tests it moved some heavy elements' by next to nothing, and Bi's in Bi₂Se₃ by over half."], "caution": "Some of these results are doubtful; see the notes after them.", "structure": {"cell": {"a": 7.98, "c": 20.824}, "sites": [["Sc", "6b", 0, 0, 0], ["Au", "18e", 0.3273, 0, 0.25], ["Al", "6a", 0, 0, 0.25], ["Al", "36f", 0.0101, 0.2062, 0.1371]], "relaxed_in": "r²SCAN", "starting_structure": "a calculated one from the Alexandria database"}, "values": {"sites": {"Sc": {"Vzz_1e21_V_per_m2": 0.88, "asymmetry": 0.0, "isotope": "45Sc", "quadrupole_coupling_size_MHz": 4.67, "highest_NQR_line_MHz": 1.0}, "Au": {"Vzz_1e21_V_per_m2": -6.32, "asymmetry": 0.33, "Vzz_axis": "at 59° to its shortest bond (to Al)", "isotope": "197Au", "quadrupole_coupling_size_MHz": 83.6, "highest_NQR_line_MHz": 42.5}, "Al1": {"Vzz_1e21_V_per_m2": -0.67, "asymmetry": 0.0, "isotope": "27Al", "quadrupole_coupling_size_MHz": 2.38, "highest_NQR_line_MHz": 0.714}, "Al2": {"Vzz_1e21_V_per_m2": 2.21, "asymmetry": 0.41, "isotope": "27Al", "quadrupole_coupling_size_MHz": 7.85, "highest_NQR_line_MHz": 2.28}}}, "ground_state": {"method": "r²SCAN", "program": "dft", "energy_above_hull_meV_per_atom": 31, "magnetic_order": "none"}, "notes_on_the_results": {"notes": ["By Löwdin's projections in the DFT code, Au's d orbitals hold 9.50 electrons, and dxy + dx²−y² − (dxz + dyz)/2 − dz² is +0.04, with z along the axis of Vzz. These counts move charge from anions to cations, so they compare only between sites with like neighbours, and to about 0.03 electron. A positive imbalance makes Vzz more positive, but uneven p orbitals, which aren't counted, often outweigh it.", "The gradient at Au is less sure than the known error says. Those of linear gold(I) were 11 to 38% too small, and those of square-planar gold(III) up to 1.9 mm/s off, most of all where the measured one is near zero.", "At Sc, Al1 and Al2, a coarser mesh of k-points may change the gradient by up to a quarter, or by 0.04 × 10²¹ V/m² where it is small."]}, "run_times": {"this_property": ["r²SCAN single point with electric field gradients (22 atoms, 8×8×8 k-mesh): 2.2 min on 4 vCPUs (Intel Xeon).", "r²SCAN single point with electric field gradients on a coarser k-mesh as a check (22 atoms, 320 k-points): 81 s on 4 vCPUs (Intel Xeon).", "r²SCAN single point (22 atoms, 320 k-points): 13 s on 16 vCPUs (AMD EPYC).", "Together these used 18 vCPU-minutes."]}}